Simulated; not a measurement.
{"defect": "interstitial H", "place": "0.4 Å into the amorphous Si₂N₂O from interface 2, Si(001) under Si₂N₂O", "stack": "Si₂N₂O on Si(001)", "series": ["interstitial H in a stack of Si₂N₂O on Si(001), by its depth at interface 2, Si(001) under Si₂N₂O"], "model": "The clean cell has 244 atoms and is 11.5 × 11.5 Å in the plane. It repeats 18 Å of Si and 10 Å of amorphous Si₂N₂O, with no vacuum. In the plane the Si has r²SCAN's lattice constant (a = 5.444 Å). The film is one small, fully bonded network of about 2.9 g/cm³, which stands in for the glass. The channel's atoms with one, two and three bonds to O or N number 2, 6 and 1 at interface 1, and 2, 6 and 1 at interface 2. The cell is one of 48 networks that were annealed by switching bonds under a model of springs, with eight H atoms on chosen sorts of site. The learned potential PET-MAD relaxed the lowest, and r²SCAN chose among eight for a low energy, a clean gap, a small field in the channel and a usual density. The first choice broke bonds as it aged, and this is a later one. The cell was aged until 47 anneals and pushes with PET-MAD proposed nothing that r²SCAN put 0.01 eV lower. r²SCAN then relaxed its atoms and its period. A real interface has many local structures, and this is only one.", "method": "Plane-wave PAW DFT in our DFT code, with waves that fade out about a cutoff of 510 eV and end at 561, the one k-point (¼, ¼, ¼) and 0.01 eV of Gaussian smearing. The meta-GGA r²SCAN and the screened hybrid HSE06 each relaxed all the atoms, at a fixed lattice. The learned potential PET-MAD, which knows no charge, relaxed 70 starts near this site and proposed 22 forms. Rough neutral single points, and then the relaxed states' orbitals, suggested which charges could be stable with the Fermi level between about -1.6 and 2.7 eV on HSE06's scale below. No charge past ±4 was tried, nor past ±2 in a cell that differs from the clean one only by an O atom or an added H. r²SCAN relaxed the likeliest forms, and some that were built by rule, with the charge +1, 0 or −1. In each charge that it held, it also relaxed any new form among the lowest two that another learned potential found from those forms and 32 or more distortions. That search had two rounds, whose starts and forms are counted together, repeats included. The second had more and other distortions, and handed up to twice as many forms to r²SCAN. In the end each charge's Gaussian was moved across the layers from the defect's centre, by its fitted dipole over that charge and by 4 Å at most. The dipole was fitted again there, and that correction is the one used unless it gave a lower energy. The forms were then ranked again. HSE06 relaxed the lowest of them and further starts, with the charge +1, 0 or −1. Each charge's lowest state was then solved again, in every functional, with a free spin and a search for lower electronic states. A charge counts only if it stays at the defect. Its periodic images are removed by this study's own solution of Komsa and Pasquarello's model, with a Gaussian charge and a fitted dipole between layers of calculated permittivity, lined up at the far atoms. As a check, HSE06 relaxed each state again in a cell of twice the area, without that search. A layer's band edges are calculated apart, in the same functional on a k-mesh, and lined up by the potential at its inner atoms. They are the bulk material's, and lack a thin layer's confinement, though a monolayer's are those of the lone sheet. A crystal's have r²SCAN's shift from spin–orbit coupling, which nothing else has, and a glass's lie in the tails of its bands. No energy has vibrations or temperature.", "known_errors": "Against 10 measured levels of dangling bonds at Si and SiC under SiO₂, HSE06 was 0.58 eV off on average (28% of the gap). That failed our check, as it did no better between like cases than predicting no change. On Si its +1/0 levels were on average 0.31 eV too low (28%), and its 0/−1 levels 0.13 eV too high (12%). On SiC those of a C adatom over a second-layer C, which may not be the measured centre, were 2.01 eV too high (62%). Against 46 measured levels of main-group defects in bulk crystals, placed in the middle of such stacks' channels, HSE06 gave a value for 43, and was 0.13 eV off on average (7% of the gap). That missed our marks, but beat predicting no change between like cases. Against 24 measured levels of transition metals placed likewise, HSE06 was 0.18 eV off on average (13% of the gap). That passed our check. Against 9 measured levels in insulators, which are less surely assigned, HSE06 gave a value for 7, and was 0.54 eV off on average (8% of the insulator's calculated gap), mostly too low. That missed our marks, but beat predicting no change between like cases. Against 36 measured valence offsets at insulators, HSE06 was 0.73 eV off on average (36% of their size), mostly too low. That missed our marks, but beat predicting no change between like cases. HSE06's isotropic hyperfine couplings were a median of 22% from 9 measured ones. That missed our marks, but beat predicting no change between like cases. A 4×4 k-mesh moved r²SCAN's formation energies of seven defects by up to 0.03 eV (about 1%) in a stack on Si that is 12 Å wide, and a Si vacancy's by 0.18 eV (about 5%) in one of 11 Å. The search for forms had one round unless the method says two, and it can miss a lower one, above all in a glass. After one round, a harder search put some charge over 0.1 eV lower in r²SCAN in 18 of 70 random defects, by 0.55 eV on average (19% of those formation energies) and up to 1.3. After two, a third round did so in 8 of 50 others, by 0.47 eV on average (23% of those formation energies) and up to 1.0. A state with fewer than two unpaired electrons had our DFT code's light search for lower electronic states, and its standard one lowered none of 180 such states. In 139 defects, VASP's r²SCAN levels on the same structures differed by 0.02 eV on average (0.8% of the first layer's HSE06 gap).", "notes": ["In charge −1 the atoms ended in different forms in HSE06 and r²SCAN, so part of their difference is one of structure.", "In HSE06's charge 0 and −1 the H is no atom or hydride, but still a proton on an anion, and each electron beyond charge +1 lies on the stack's own atoms beside it.", "The defect may have further levels in its own layer's wider gap, since a charge whose orbital lies in the bands of Si can't be kept on it here.", "At a level outside the gap of Si, one of the two charges would in time give its carrier to those bands. It stays at the defect here, since this thin cell's gap is wider or its own atoms hold it."], "conventions": "Edges, levels and orbitals count from each functional's own valence edge of Si, where that layer comes nearest to the defect. A formation energy has the Fermi level there, and exchanges atoms with H₂ molecules. Atoms keep their numbers in the clean stack. The near atoms' places count from the defect's centre, with z across the layers. Each is at its periodic image nearest that, so a bond may cross the cell's edge. An IAO charge is an atom's charge in our DFT code's intrinsic atomic orbitals. A distortion includes any shift of whole layers against each other, which so small a cell can exaggerate.", "band_edges_eV": {"HSE06": {"Si": {"valence": 0.0, "conduction": 1.13}, "amorphous Si₂N₂O": {"valence": -1.77, "conduction": 3.24}}, "HISS": {"Si": {"valence": 0.0, "conduction": 1.41}, "amorphous Si₂N₂O": {"valence": -2.06, "conduction": 3.82}}, "TASK": {"Si": {"valence": 0.0, "conduction": 1.0}, "amorphous Si₂N₂O": {"valence": -1.64, "conduction": 3.66}}, "r²SCAN": {"Si": {"valence": 0.0, "conduction": 0.76}, "amorphous Si₂N₂O": {"valence": -1.41, "conduction": 2.66}}, "G₀W₀ from HSE06, in the bulk crystal, on HSE06's scale, with no like correction to the defect's levels": {"known_error": "G₀W₀'s edges aren't shown to be better than the hybrids'. It has no vertex terms or vibrations, its gap of Si is 1.41 eV, or 26% over the 1.12 measured at room temperature, and a start from r²SCAN made seven crystals' gaps 6 to 15% narrower.", "Si": {"valence": -0.55, "conduction": 0.86}}}, "lowest held charges as the Fermi level rises through the gap of Si": {"HSE06": ["+1"], "HISS": ["+1"], "TASK": ["+1"], "r²SCAN": ["+1"]}, "charge_transition_levels": [{"charges": "+1/0", "eV": {"HSE06": 1.72, "HISS": 1.95, "TASK": 1.46, "r²SCAN": 1.31}, "against Si": {"over the conduction edge": ["HSE06", "HISS", "TASK", "r²SCAN"]}, "in_HSE06": {"both_charges_can_be_the_lowest": false, "mass_weighted_distortion_angstrom_root_u": 10.4, "note": "The two charges differ in their bonds, so the distortion and any relaxation energy include that rebonding, which may have a barrier.", "from the edges of Si, eV": {"over_valence": 1.72, "under_conduction": -0.59}, "from the edges of amorphous Si₂N₂O, eV": {"over_valence": 3.48, "under_conduction": 1.53}, "at the fixed atoms of charge 0": {"vertical_level_eV": 0.03, "relaxation_energy_eV": 1.69}, "eV in a cell of twice the area": 1.66}}, {"charges": "+1/−1", "eV": {"HSE06": 1.32, "HISS": 1.61, "TASK": 1.1, "r²SCAN": 0.99}, "against Si": {"over the conduction edge": ["HSE06", "HISS", "TASK", "r²SCAN"]}, "in_HSE06": {"both_charges_can_be_the_lowest": true, "mass_weighted_distortion_angstrom_root_u": 11.2, "note": "The two charges differ in their bonds, so the distortion and any relaxation energy include that rebonding, which may have a barrier.", "from the edges of Si, eV": {"over_valence": 1.32, "under_conduction": -0.19}, "from the edges of amorphous Si₂N₂O, eV": {"over_valence": 3.08, "under_conduction": 1.93}, "eV in a cell of twice the area": 1.29}}, {"charges": "0/−1", "eV": {"HSE06": 0.92, "HISS": 1.28, "TASK": 0.74, "r²SCAN": 0.67}, "against Si": {"in the gap": ["HSE06", "HISS", "TASK", "r²SCAN"]}, "in_HSE06": {"both_charges_can_be_the_lowest": false, "mass_weighted_distortion_angstrom_root_u": 2.5, "from the edges of Si, eV": {"over_valence": 0.92, "under_conduction": 0.21}, "from the edges of amorphous Si₂N₂O, eV": {"over_valence": 2.68, "under_conduction": 2.33}, "at the fixed atoms of charge −1": {"vertical_level_eV": 0.6, "relaxation_energy_eV": 0.32}, "eV in a cell of twice the area": 0.92}}], "U = E(q+1) + E(q−1) − 2E(q), in eV, by q": {"0": {"HSE06": -0.8, "HISS": -0.67, "TASK": -0.72, "r²SCAN": -0.64}}, "charge_states": [{"charge": "+1", "formation_energy_eV": {"HSE06": -1.09, "HISS": -1.34, "r²SCAN": -0.68}, "in_HSE06": {"net_spin_moment_mu_B": 0, "atoms": [{"atom": "H245", "bonds_angstrom": {"N124": 1.002}, "iao_charge": 0.3}, {"atom": "N124", "bonds_angstrom": {"H245": 1.002, "Si217": 1.697, "Si7": 1.728}, "bond_angles_degrees": [93.0, 128.5, 138.4], "iao_charge": -1.04, "iao_charge_in_the_clean_stack": -1.12}, {"atom": "Si203", "bonds_angstrom": {"O241": 1.617, "O238": 1.621, "N147": 1.721, "N164": 1.731}, "bond_angles_degrees": [89.9, 100.7, 110.1, 113.6, 120.2, 123.9], "iao_charge": 1.66, "iao_charge_in_the_clean_stack": 1.64}, {"atom": "N164", "bonds_angstrom": {"Si218": 1.694, "Si187": 1.72, "Si203": 1.731}, "bond_angles_degrees": [91.3, 126.8, 129.4], "iao_charge": -1.14, "iao_charge_in_the_clean_stack": -1.14}, {"atom": "Si179", "bonds_angstrom": {"N167": 1.684, "N126": 1.718, "N143": 1.736, "N140": 1.779}, "bond_angles_degrees": [93.5, 96.6, 104.8, 115.9, 120.2, 121.0], "iao_charge": 1.51, "iao_charge_in_the_clean_stack": 1.51}], "new_bonds_angstrom": {"N124–H245": 1.0, "N140–Si179": 1.78, "N164–Si203": 1.73}, "broken_bonds_angstrom": {"N124–Si203": 3.2, "N164–Si179": 3.19}, "largest_move_of_a_host_atom_angstrom": {"within 5 Å": 1.15, "beyond": 1.07}, "included_correction_for_periodic_images_eV": 0.12, "near_atoms_angstrom": {"N124": [0.4, -0.83, 0.11], "H245": [-0.6, -0.73, 0.15], "Si7": [1.56, -0.64, 1.37], "Si217": [1.57, -1.33, -1.01], "O238": [-2.23, -0.6, -0.06], "O244": [0.71, 1.91, -1.36], "N130": [2.76, -0.87, 0.13], "N163": [1.69, -0.45, -2.48], "Si205": [0.98, 1.09, -2.72], "Si203": [-2.33, -1.49, -1.41], "Si208": [-0.51, 2.94, -1.05], "O240": [-0.91, 3.01, 0.5], "O241": [-2.11, -0.36, -2.54], "Si17": [1.53, 1.35, 2.62], "Si6": [-3.01, -0.81, 1.38], "O234": [-1.77, 2.28, -1.85], "N147": [-1.33, -2.88, -1.61], "N164": [-3.73, -2.52, -1.34], "Si187": [-2.75, -3.92, -1.56], "Si218": [-5.09, -2.3, -0.36], "N143": [-4.75, -0.39, -3.34], "N167": [-3.15, -2.65, -4.4], "Si179": [-4.61, -1.82, -4.32], "N126": [5.51, -2.59, -3.75], "N140": [-5.11, -0.98, -5.81]}}, "change of HSE06's formation energy in a cell of twice the area, eV": 0.06, "higher_forms_without_the_electronic_search": {"r²SCAN": [{"eV_higher": 0.96, "net_spin_moment_mu_B": 0, "new_bonds_angstrom": {"N124–H245": 1.03}}, {"eV_higher": 1.34, "net_spin_moment_mu_B": 0, "new_bonds_angstrom": {"N130–H245": 1.03}}]}}, {"charge": "0", "formation_energy_eV": {"HSE06": 0.63, "HISS": 0.62, "r²SCAN": 0.63}, "in_HSE06": {"net_spin_moment_mu_B": 1, "atoms": [{"atom": "H245", "bonds_angstrom": {"N124": 1.009}, "iao_charge": 0.32}, {"atom": "Si7", "bonds_angstrom": {"N130": 1.726, "Si17": 2.321, "Si18": 2.328}, "bond_angles_degrees": [115.7, 118.6, 119.5], "iao_charge": 0.44, "iao_charge_in_the_clean_stack": 0.87}, {"atom": "N124", "bonds_angstrom": {"H245": 1.009, "Si203": 1.681, "Si217": 1.691}, "bond_angles_degrees": [113.9, 115.1, 127.1], "iao_charge": -1.07, "iao_charge_in_the_clean_stack": -1.12}], "new_bonds_angstrom": {"N124–H245": 1.01}, "broken_bonds_angstrom": {"Si7–N124": 3.18}, "largest_move_of_a_host_atom_angstrom": {"within 5 Å": 1.1, "beyond": 0.17}, "hirshfeld_spins": {"Si7": 0.41, "Si1": 0.06}, "hyperfine_couplings_MHz": [{"atom": "Si7", "isotope": "Si-29", "isotropic": -261.3, "principal_values": [-377.8, -204.8, -201.5]}, {"atom": "Si13", "isotope": "Si-29", "isotropic": -36.9, "principal_values": [-43.9, -33.8, -32.9]}, {"atom": "Si17", "isotope": "Si-29", "isotropic": -26.6, "principal_values": [-31.6, -24.7, -23.5]}, {"atom": "Si1", "isotope": "Si-29", "isotropic": -22.1, "principal_values": [-24.9, -22.2, -19.3]}], "localised_orbitals": [{"eV": 0.05, "spin": "up", "filling": 1.0, "share_on_the_near_atoms": 0.44, "largest_shares": {"Si7": 0.32, "Si1": 0.05, "Si17": 0.05}}], "included_correction_for_periodic_images_eV": 0.0, "near_atoms_angstrom": {"H245": [0.0, 0.0, 0.0], "N124": [-0.01, -0.83, -0.57], "Si217": [1.51, -1.29, -1.15], "Si203": [-1.51, -1.21, -1.24], "O244": [0.73, 1.92, -1.43], "O238": [-2.5, -0.58, -0.16], "N130": [2.57, -0.7, 0.03], "Si7": [2.19, -0.66, 1.72], "O240": [-0.89, 2.93, 0.47], "Si208": [-0.5, 2.92, -1.09], "N163": [1.73, -0.43, -2.61], "Si205": [1.02, 1.13, -2.82], "O241": [-1.92, -0.38, -2.59], "Si17": [1.5, 1.35, 2.65], "O234": [-1.75, 2.26, -1.89], "Si6": [-3.17, -0.86, 1.28], "N147": [-1.39, -2.88, -1.57], "Si18": [1.39, -2.58, 2.76]}}, "change of HSE06's formation energy in a cell of twice the area, eV": 0.0, "higher_forms_without_the_electronic_search": {"r²SCAN": [{"eV_higher": 0.8, "net_spin_moment_mu_B": 1, "new_bonds_angstrom": {"Si7–H245": 1.51}, "broken_bonds_angstrom": {"Si7–Si17": 2.79}}]}}, {"charge": "−1", "formation_energy_eV": {"HSE06": 1.54, "HISS": 1.89, "r²SCAN": 1.3}, "in_HSE06": {"net_spin_moment_mu_B": 0, "atoms": [{"atom": "H245", "bonds_angstrom": {"N124": 1.009}, "iao_charge": 0.32}, {"atom": "Si7", "bonds_angstrom": {"N130": 1.757, "Si17": 2.346, "Si18": 2.367}, "bond_angles_degrees": [108.0, 114.0, 114.8], "iao_charge": 0.24, "iao_charge_in_the_clean_stack": 0.87}, {"atom": "N124", "bonds_angstrom": {"H245": 1.009, "Si203": 1.676, "Si217": 1.689}, "bond_angles_degrees": [114.5, 116.9, 128.5], "iao_charge": -1.08, "iao_charge_in_the_clean_stack": -1.12}], "new_bonds_angstrom": {"N124–H245": 1.01}, "broken_bonds_angstrom": {"Si7–N124": 3.45}, "largest_move_of_a_host_atom_angstrom": {"within 5 Å": 1.38, "beyond": 0.22}, "localised_orbitals": [{"eV": 0.62, "spin": "both", "filling": 1.0, "share_on_the_near_atoms": 0.38, "largest_shares": {"Si7": 0.27, "Si1": 0.09, "Si13": 0.07, "Si17": 0.06}}], "included_correction_for_periodic_images_eV": 0.06, "near_atoms_angstrom": {"H245": [-0.01, -0.14, 0.17], "N124": [-0.02, -0.79, -0.6], "Si217": [1.51, -1.26, -1.13], "Si203": [-1.52, -1.19, -1.23], "O244": [0.75, 1.96, -1.44], "O238": [-2.51, -0.6, -0.13], "N130": [2.58, -0.64, 0.0], "Si7": [2.49, -0.61, 1.75], "O240": [-0.91, 2.94, 0.47], "Si208": [-0.5, 2.93, -1.09], "N163": [1.71, -0.43, -2.63], "Si205": [1.01, 1.13, -2.81], "O241": [-1.95, -0.37, -2.58], "Si17": [1.48, 1.31, 2.63], "O234": [-1.75, 2.27, -1.89], "N147": [-1.39, -2.87, -1.58], "Si6": [-3.23, -0.88, 1.29], "Si18": [1.43, -2.5, 2.72]}}, "change of HSE06's formation energy in a cell of twice the area, eV": 0.0, "higher_forms_without_the_electronic_search": {"HSE06": [{"eV_higher": 0.08, "net_spin_moment_mu_B": 0, "new_bonds_angstrom": {"Si7–H245": 1.58}}], "r²SCAN": [{"eV_higher": 0.61, "net_spin_moment_mu_B": 0, "new_bonds_angstrom": {"Si8–H245": 1.62}}, {"eV_higher": 0.96, "net_spin_moment_mu_B": 0, "new_bonds_angstrom": {"Si6–H245": 1.81, "Si203–H245": 1.57}}, {"eV_higher": 0.99, "net_spin_moment_mu_B": 0, "new_bonds_angstrom": {"Si3–H245": 1.52}}, {"eV_higher": 1.14, "net_spin_moment_mu_B": 0, "new_bonds_angstrom": {"Si208–H245": 1.53}}, {"eV_higher": 1.41, "net_spin_moment_mu_B": 0, "new_bonds_angstrom": {"Si208–H245": 1.51}}, {"eV_higher": 1.91, "net_spin_moment_mu_B": 0, "new_bonds_angstrom": {"N152–Si209": 2.01, "Si205–H245": 1.49}}]}}], "agreement_of_the_functionals": {"formation_energies_of_one_sign": "3 of 3"}, "run_times": ["r²SCAN relaxation in our DFT code, 22 runs (244 to 245 atoms): 43 to 630 s each on 16 vCPUs (AMD EPYC, AMD EPYC 9755, Intel Xeon).", "search of the defect's forms with the learned potential PET-MAD, 2 runs (245 atoms): 574 to 804 s each on 16 vCPUs (AMD EPYC).", "r²SCAN single point with a search for lower states in our DFT code, 4 runs (244 to 245 atoms): 87 to 195 s each on 16 vCPUs (AMD EPYC).", "r²SCAN rough single points on the proposed forms in our DFT code, 4 runs (245 atoms): 95 to 271 s each on 16 vCPUs (AMD EPYC 9755, Intel Xeon).", "relaxations with a learned potential, and not DFT, 6 runs (245 atoms): 8 to 17 s each on one shared H100.", "r²SCAN relaxation in our DFT code, 10 runs (244 to 245 atoms): 11 to 24 s each on one H100.", "HSE06 relaxation in our DFT code (244 atoms): 251 s on 16 vCPUs (AMD EPYC).", "HSE06 single point with a search for lower states in our DFT code, 3 runs (244 to 245 atoms): 364 to 650 s each on 32 vCPUs (AMD EPYC).", "HSE06 relaxation in our DFT code, 7 runs (245 to 489 atoms): 15 to 65 s each on one H100.", "HSE06 single point with a search for lower states in our DFT code, 3 runs (245 atoms): 29 to 30 s each on one H100.", "HISS single point with a search for lower states in our DFT code, 3 runs (245 atoms): 44 to 45 s each on one H100.", "HISS single point with a search for lower states in our DFT code (244 atoms): 365 s on 32 vCPUs (AMD EPYC).", "TASK single point with a search for lower states in our DFT code, 3 runs (245 atoms): 11 to 13 s each on one H100.", "TASK single point with a search for lower states in our DFT code (244 atoms): 93 s on 16 vCPUs (AMD EPYC).", "HSE06 relaxation in our DFT code (488 atoms): 35 s on one H200."]}